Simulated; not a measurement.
{"material": "amorphous SiO₂/largely crystalline HfO₂ with an oxide layer of 50% Be and 50% Y", "family": "dipole layers between amorphous silica and largely crystalline hafnia", "design": {"dopant": "Be", "codopant": "Y", "share": 50}, "added_cations_1e14_per_cm2": {"Be": 3.63, "Y": 3.63}, "method": "Learned potentials made this structure. NEP89 quenched the two films, and PET-MAD relaxed them, and then, with every mass set to 25 u, melted the middle of the stack at 5000 K, held it at 3200 K for 4.5 ps, cooled it to 1400 K in 9 ps and then to 100 K, and relaxed it. r²SCAN at 500 eV (PAW, Γ point, dipole correction) then relaxed it for up to 12 steps, towards 0.12 eV/Å. Atoms tagged 0 stayed where the potentials put them, and those tagged 2 moved as one body. The undoped stacks' and crystalline oxides' values were calculated beforehand in the DFT code, with the same PAW files. A threshold shift is the vacuum step of a blank, which is the same stack with a layer of HfO₂, less this stack's.", "check_against_measurements": "This method missed its check: for six elements, differences between mean shifts were 0.32 V off, where 0.25 was allowed and predicting no change gives 0.44. That supports a large change's direction, and not its size. The other quantities are unchecked. No measured shift was compared for Be. Measured with Y alone, in other stacks: −0.14 V for 0.1 nm of its oxide, and −0.22 V for 0.7 nm (Zheng et al., IEEE Transactions on Electron Devices, 2022).", "limits": "There is no silicon channel, gate metal or fixed charge, and the layer was put at the interface by hand. The potentials have no explicit long-range electrostatics. PET-MAD's energies favour large dipoles more than r²SCAN's do, so it probably exaggerates differences between layers. The slab's free faces can set its gap. The melt's height is fixed by an assumed volume for each oxide, which the added thickness mostly repeats.", "note": "This is one small glass. Its step scatters from glass to glass by 0.6 to 1.2 V, depending on the layer, so only the mean of many is a prediction. A state's shares are as the DFT code divides it among the atoms, and another division would give other shares.", "zero_of_the_shifts": "The blank only adds HfO₂ to HfO₂, which should shift nothing, yet its vacuum step lies 0.26 ± 0.05 V from that of the stack with no layer, for an unknown cause. So the zero of these shifts is unsure by about that much, and those from the blank were mostly more negative than the measured ones. This layer's mean shift is negative from the blank and positive from the stack with no layer, so the calculation doesn't show which way it moves a threshold.", "threshold_shift_of_all_cells_V": {"mean": -0.148, "standard_error": 0.07, "cells": 128, "mean_from_the_stack_with_no_layer": 0.117}, "r2SCAN": {"vacuum_step_hafnia_less_silica_eV": -0.394, "slab_gap_eV": 4.339, "highest_filled_state_shares": {"O": 0.95, "Si": 0.0, "Hf": 0.04, "Be": 0.0, "Y": 0.0}, "lowest_empty_state_shares": {"O": 0.39, "Si": 0.01, "Hf": 0.59, "Be": 0.01, "Y": 0.01}, "threshold_shift_V": -1.126, "largest_force_left_eV_per_angstrom": 0.095, "dopants": {"Be": {"effective_coordination_number": 3.22, "oxygen_bond_angstrom": 1.561, "share_of_its_oxygens_on_Si": 0.27, "share_of_its_oxygens_on_Hf": 0.82}, "Y": {"effective_coordination_number": 5.66, "oxygen_bond_angstrom": 2.28, "share_of_its_oxygens_on_Si": 0.32, "share_of_its_oxygens_on_Hf": 0.86}}, "Si_O_Si_bridges": 43, "oxygens_on_one_Si": 10, "O_O_bonds": 0}, "structure_from_the_learned_potentials": {"cell_angstrom": [10.5, 10.5, 29.0], "elements": "O Si O Si O O O Si O O Si Si O O Si Si O Si O Si O O O O O O Si O O Si Si O Si O O O O O O O O O Si O Si Si Si Si O O O O O O O O Si Si O O O O Si Si O O Si O O O O Si O O Hf O Hf O O O O O O O Hf Hf O Hf O O O O O O O O O O O Hf O Hf O O O Hf Hf O Hf O Hf O O O O Hf O O O O O Hf Hf Hf O Hf O Hf O O O O O Hf Hf O Hf Hf Hf O Hf O Hf O O Be Y O O Y Y O O Be O Y O O Be Be O O", "tags": "100110101110011100010110001110011100100000011001011110001000101100111110121121111111111222122111222222212111222122212121222111112221211222211122111111111111111111", "positions_angstrom": [[3.923, 0.841, 11.185], [8.084, 5.656, 6.879], [2.458, 1.23, 8.075], [0.788, 2.954, 13.88], [4.049, 5.948, 10.124], [4.621, 7.228, 5.784], [2.338, 3.12, 10.164], [8.967, 0.831, 7.463], [4.167, 6.87, 12.405], [5.826, 8.357, 10.878], [2.785, 3.41, 11.687], [7.81, 8.662, 7.08], [7.625, 8.585, 8.714], [8.38, 6.683, 10.991], [3.137, 6.245, 11.392], [6.685, 9.312, 9.873], [8.011, 5.58, 8.507], [2.859, 3.557, 6.046], [8.404, 7.239, 6.552], [7.898, 6.262, 12.516], [5.014, 1.647, 7.522], [8.54, 0.19, 13.33], [0.165, 1.486, 14.201], [6.356, 9.006, 6.448], [0.539, 3.223, 8.244], [4.599, 8.04, 8.247], [5.103, 1.889, 11.382], [9.439, 4.393, 10.491], [6.618, 7.122, 13.01], [5.016, 5.669, 6.198], [3.93, 6.607, 8.674], [7.49, 10.348, 10.842], [1.222, 7.406, 9.461], [2.392, 4.977, 12.067], [9.648, 1.973, 6.515], [4.716, 5.544, 7.776], [1.141, 0.678, 10.829], [10.43, 6.488, 9.231], [6.643, 5.344, 6.114], [5.637, 10.237, 9.037], [2.336, 6.854, 8.431], [2.965, 3.714, 7.657], [6.07, 1.26, 8.669], [6.227, 1.436, 12.479], [5.379, 7.933, 12.377], [10.417, 3.417, 6.725], [4.815, 8.59, 6.718], [7.702, 0.858, 12.114], [9.85, 0.458, 8.758], [9.88, 9.498, 11.207], [8.624, 2.156, 11.66], [1.99, 2.575, 12.814], [1.82, 7.167, 11.021], [3.967, 4.629, 5.451], [7.546, 1.38, 8.021], [0.984, 8.976, 9.323], [3.148, 9.122, 13.786], [3.644, 0.997, 6.933], [3.87, 9.921, 6.503], [9.304, 4.615, 6.494], [4.384, 3.283, 11.863], [1.226, 3.705, 5.742], [9.034, 5.8, 9.761], [8.977, 3.707, 11.896], [8.76, 9.914, 6.675], [3.258, 1.998, 5.686], [0.151, 10.212, 9.959], [4.712, 9.109, 13.281], [5.905, 2.19, 9.984], [8.986, 6.612, 13.642], [10.217, 3.874, 12.98], [2.073, 2.758, 8.61], [10.38, 4.597, 18.018], [3.205, 9.16, 21.727], [8.416, 3.826, 17.827], [8.671, 7.829, 19.884], [1.453, 8.046, 22.013], [1.874, 5.456, 19.206], [2.969, 3.78, 17.426], [2.805, 9.86, 15.189], [1.082, 7.865, 19.872], [8.228, 5.303, 19.246], [4.916, 2.684, 19.9], [5.37, 0.166, 18.405], [9.612, 9.117, 18.606], [3.346, 4.005, 19.404], [4.531, 1.824, 16.315], [10.203, 0.133, 23.115], [8.452, 4.231, 23.542], [4.951, 4.23, 23.549], [4.752, 5.437, 19.176], [8.455, 1.425, 23.49], [1.455, 9.485, 23.539], [5.135, 7.966, 19.882], [7.739, 4.627, 12.453], [7.03, 0.695, 16.181], [10.202, 9.161, 21.726], [8.452, 9.483, 23.541], [4.952, 6.673, 23.492], [3.204, 5.38, 23.118], [10.2, 1.383, 21.531], [3.205, 0.13, 23.118], [1.45, 6.675, 23.484], [8.457, 2.539, 19.851], [1.449, 1.426, 23.488], [10.376, 1.887, 19.355], [10.287, 6.217, 19.462], [8.114, 4.817, 16.228], [6.703, 0.131, 23.118], [3.205, 3.911, 21.727], [8.451, 2.795, 22.016], [8.557, 9.067, 16.599], [6.699, 3.912, 21.728], [3.205, 1.384, 21.536], [4.953, 9.482, 23.545], [1.512, 8.273, 16.055], [6.698, 6.634, 21.536], [2.312, 1.214, 17.404], [6.7, 9.162, 21.726], [0.474, 0.043, 19.148], [10.202, 6.633, 21.531], [8.452, 8.046, 22.015], [6.701, 5.38, 23.12], [1.447, 5.039, 16.842], [7.975, 10.371, 18.881], [0.094, 10.286, 12.89], [9.609, 2.09, 17.458], [6.708, 9.398, 17.353], [1.456, 4.233, 23.541], [3.204, 6.634, 21.534], [4.956, 1.424, 23.494], [1.522, 2.844, 19.889], [8.454, 6.672, 23.485], [3.936, 10.428, 16.882], [6.48, 6.505, 19.4], [10.204, 3.909, 21.726], [4.953, 8.044, 22.017], [1.454, 2.795, 22.014], [10.204, 5.381, 23.115], [5.147, 9.023, 16.26], [6.571, 1.464, 19.406], [6.926, 7.357, 17.662], [4.952, 2.794, 22.018], [6.701, 1.386, 21.534], [1.275, 3.834, 15.128], [6.071, 1.841, 16.588], [9.167, 0.583, 15.805], [0.37, 9.838, 16.802], [0.154, 8.831, 14.159], [0.624, 6.646, 13.399], [3.118, 7.361, 19.096], [10.169, 7.304, 17.743], [0.449, 6.443, 15.501], [1.46, 10.46, 17.834], [2.235, 9.874, 12.64], [8.681, 6.83, 16.019], [6.692, 2.684, 17.783], [2.466, 7.679, 14.153], [2.549, 0.343, 11.435], [3.19, 2.362, 16.897], [2.559, 9.191, 17.781], [2.518, 6.737, 16.958]]}, "structure_after_r2SCAN": {"cell_angstrom": [10.5, 10.5, 29.0], "elements": "O Si O Si O O O Si O O Si Si O O Si Si O Si O Si O O O O O O Si O O Si Si O Si O O O O O O O O O Si O Si Si Si Si O O O O O O O O Si Si O O O O Si Si O O Si O O O O Si O O Hf O Hf O O O O O O O Hf Hf O Hf O O O O O O O O O O O Hf O Hf O O O Hf Hf O Hf O Hf O O O O Hf O O O O O Hf Hf Hf O Hf O Hf O O O O O Hf Hf O Hf Hf Hf O Hf O Hf O O Be Y O O Y Y O O Be O Y O O Be Be O O", "tags": "100110101110011100010110001110011100100000011001011110001000101100111110121121111111111222122111222222212111222122212121222111112221211222211122111111111111111111", "positions_angstrom": [[3.9, 0.883, 11.171], [8.084, 5.656, 6.879], [2.458, 1.23, 8.075], [0.819, 2.956, 13.774], [4.071, 5.942, 10.114], [4.621, 7.228, 5.784], [2.38, 3.169, 10.136], [8.967, 0.831, 7.463], [4.27, 6.756, 12.412], [5.829, 8.312, 10.853], [2.842, 3.401, 11.656], [7.81, 8.662, 7.08], [7.625, 8.585, 8.714], [8.337, 6.704, 10.914], [3.178, 6.246, 11.396], [6.678, 9.298, 9.871], [8.011, 5.58, 8.507], [2.859, 3.557, 6.046], [8.404, 7.239, 6.552], [7.973, 6.299, 12.46], [5.014, 1.647, 7.522], [8.518, 0.233, 13.318], [0.185, 1.533, 14.162], [6.356, 9.006, 6.448], [0.539, 3.223, 8.244], [4.599, 8.04, 8.247], [5.108, 1.89, 11.374], [9.418, 4.387, 10.424], [6.717, 7.177, 13.017], [5.016, 5.669, 6.198], [3.93, 6.607, 8.674], [7.481, 10.327, 10.84], [1.229, 7.408, 9.473], [2.438, 4.958, 12.061], [9.648, 1.973, 6.515], [4.716, 5.544, 7.776], [1.182, 0.762, 10.693], [10.43, 6.488, 9.231], [6.643, 5.344, 6.114], [5.637, 10.237, 9.037], [2.336, 6.854, 8.431], [2.965, 3.714, 7.657], [6.07, 1.26, 8.669], [6.211, 1.417, 12.473], [5.417, 7.891, 12.368], [10.417, 3.417, 6.725], [4.815, 8.59, 6.718], [7.685, 0.86, 12.09], [9.85, 0.458, 8.758], [9.907, 9.557, 11.213], [8.573, 2.166, 11.604], [2.035, 2.539, 12.75], [1.865, 7.149, 11.004], [3.967, 4.629, 5.451], [7.546, 1.38, 8.021], [0.984, 8.976, 9.323], [3.069, 9.064, 13.658], [3.644, 0.997, 6.933], [3.87, 9.921, 6.503], [9.304, 4.615, 6.494], [4.435, 3.307, 11.845], [1.226, 3.705, 5.742], [9.034, 5.814, 9.739], [8.948, 3.708, 11.819], [8.76, 9.914, 6.675], [3.258, 1.998, 5.686], [0.177, 10.238, 9.953], [4.645, 9.057, 13.191], [5.914, 2.189, 9.978], [9.164, 6.642, 13.468], [10.249, 3.849, 12.836], [2.073, 2.758, 8.61], [10.38, 4.625, 17.936], [3.202, 9.374, 21.495], [8.402, 3.973, 17.573], [8.637, 7.962, 19.662], [1.45, 8.26, 21.781], [1.86, 5.634, 18.952], [3.001, 3.904, 17.214], [2.81, 9.796, 15.079], [1.021, 8.095, 19.64], [8.223, 5.446, 19.019], [4.934, 2.888, 19.671], [5.366, 0.339, 18.28], [9.757, 9.287, 18.568], [3.366, 4.123, 19.206], [4.558, 1.908, 16.084], [10.201, 0.346, 22.884], [8.449, 4.444, 23.31], [4.948, 4.444, 23.317], [4.707, 5.621, 19.0], [8.452, 1.638, 23.258], [1.452, 9.698, 23.307], [5.213, 8.181, 19.578], [7.766, 4.662, 12.42], [7.008, 0.704, 16.114], [10.2, 9.374, 21.494], [8.449, 9.696, 23.309], [4.95, 6.887, 23.26], [3.202, 5.594, 22.886], [10.197, 1.597, 21.299], [3.202, 0.343, 22.886], [1.447, 6.888, 23.252], [8.459, 2.765, 19.626], [1.446, 1.64, 23.256], [10.382, 2.134, 19.118], [10.22, 6.337, 19.272], [8.2, 4.993, 15.985], [6.7, 0.344, 22.886], [3.203, 4.124, 21.495], [8.448, 3.008, 21.784], [8.558, 9.158, 16.647], [6.696, 4.125, 21.496], [3.202, 1.597, 21.304], [4.951, 9.695, 23.313], [1.416, 8.39, 15.977], [6.695, 6.848, 21.304], [2.343, 1.358, 17.183], [6.698, 9.376, 21.494], [0.553, 0.316, 19.038], [10.2, 6.846, 21.299], [8.449, 8.259, 21.783], [6.699, 5.593, 22.888], [1.479, 5.205, 16.812], [8.047, 10.57, 18.816], [0.058, 10.267, 12.946], [9.576, 2.229, 17.224], [6.702, 9.432, 17.404], [1.453, 4.446, 23.309], [3.201, 6.847, 21.302], [4.954, 1.638, 23.262], [1.548, 3.054, 19.674], [8.451, 6.885, 23.253], [3.973, 10.518, 16.723], [6.463, 6.603, 19.193], [10.201, 4.122, 21.494], [4.95, 8.257, 21.785], [1.452, 3.008, 21.782], [10.201, 5.594, 22.883], [5.193, 9.085, 16.225], [6.632, 1.625, 19.195], [6.917, 7.361, 17.436], [4.949, 3.007, 21.786], [6.699, 1.599, 21.302], [1.282, 4.074, 14.845], [6.082, 1.896, 16.411], [9.131, 0.592, 15.741], [0.379, 9.982, 16.796], [0.003, 9.035, 14.392], [0.754, 6.083, 13.493], [3.133, 7.532, 18.905], [10.229, 7.438, 17.583], [0.423, 6.494, 15.487], [1.52, 10.641, 17.732], [2.168, 9.904, 12.571], [8.688, 7.039, 15.846], [6.698, 2.828, 17.538], [2.302, 7.653, 13.934], [2.509, 0.397, 11.398], [3.25, 2.478, 16.694], [2.582, 9.363, 17.678], [2.556, 6.888, 16.791]]}, "run_times": ["melt and quench of 2 cells with the learned potential PET-MAD, 64 runs (162 atoms): 2,547 to 5,842 s each on 4 vCPUs (AMD EPYC, Intel Xeon).", "r²SCAN relaxation, 128 runs (162 atoms): 96 to 943 s each on 16 vCPUs (AMD EPYC, Intel Xeon).", "HSE06 single point, 4 runs (162 atoms): 410 to 901 s each on 16 vCPUs (AMD EPYC, Intel Xeon)."]}